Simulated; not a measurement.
{"formula": "Na2PbHfCl8", "space_group": "P2/m", "property": "relaxed structure and formation energy", "method": {"name": "r²SCAN+rVV10", "program": "dft"}, "notes": ["A learned potential took the relaxation's first steps, and DFT finished it. No distortion of lower symmetry was looked for, except any that an order of spins or orbitals brings, so the crystal may be unstable against one.", "The values with spin–orbit coupling rest on a further run, with no atom moved. All the others leave it out. In our tests on four compounds of Pb, formation energies lay 0.12 eV per atom below measured enthalpies on average without the coupling, and 0.03 below with it.", "The hull is built from a list of measured and predicted phases of these elements, in the same method. Most of those were relaxed by a learned potential and then loosely by DFT, which in a few left the potential's cell as it was.", "In our tests the cohesive energies of 22 transition metals missed by 0.4 eV per atom on average, and a compound carries its elements' errors in proportion.", "Without spin–orbit coupling, which lowers free atoms of Tl, Pb, Bi and Po, the cohesive energy is too high.", "A label such as Cl1 counts that element's sites, in the structure's order.", "The formation energy is relative to bcc Na, fcc Pb, hcp Hf and Cl₂ molecules.", "Our list of phases has no other structure of this formula, so none was compared.", "The gap of a halide in r²SCAN+rVV10 is typically 25 to 35% too narrow, by our tests.", "With spin–orbit coupling a gap in r²SCAN+rVV10 is usually too narrow, so it needn't be nearer the real one than the gap without."], "values": {"formation_energy_eV_per_atom": -1.952, "energy_above_hull_meV_per_atom": 62, "cohesive_energy_eV_per_atom": 3.83, "band_gap_eV": 2.84, "gap_is_direct": false, "least_direct_gap_eV": 2.87, "density_g_per_cm3": 3.65, "volume_Å3_per_atom": 27.1, "magnetic_order": "none", "formation_energy_with_spin_orbit_eV_per_atom": -1.925, "band_gap_with_spin_orbit_eV": 2.67, "least_direct_gap_with_spin_orbit_eV": 2.69, "dimensions_of_bonding": 3, "is_polar": false, "nearest_neighbours_Å": {"Hf–Cl": 2.45, "Na–Cl": 2.67, "Pb–Cl": 2.75}, "neighbours": {"Na": "6 Cl (2 at 2.67, 2 at 2.82 and 2 at 2.88 Å) [NaCl₆ octahedron, angles 79 to 97°]", "Pb": "6 Cl (2 at 2.75 and 4 at 2.96 Å) [PbCl₆ octahedron, angles 71 to 109°]", "Hf": "6 Cl (2 at 2.45 and 4 at 2.46 Å) [HfCl₆ octahedron]", "Cl1": "2 Na at 2.67 Å and 1 Pb at 2.75 Å", "Cl2": "1 Hf at 2.45 Å and 2 Na at 2.88 Å", "Cl3": "1 Hf at 2.46 Å, 1 Na at 2.82 Å and 1 Pb at 2.96 Å"}, "lowest_mixture_of_other_formulas": [{"formula": "Na2HfCl6", "space_group": "P2_1/c", "share_of_atoms": 0.75, "formation_energy_eV_per_atom": -2.196, "structure_is_from": "OQMD"}, {"formula": "PbCl2", "space_group": "Pnma", "share_of_atoms": 0.25, "formation_energy_eV_per_atom": -1.464, "structure_is_from": "the Materials Project"}], "energy_above_that_mixture_meV_per_atom": 62}, "structure": {"cell": {"a": 6.1, "b": 8.304, "c": 6.422, "beta": 91.24}, "sites": [["Na", "2i", 0, 0.249, 0], ["Pb", "1g", 0.5, 0, 0.5], ["Hf", "1h", 0.5, 0.5, 0.5], ["Cl", "2m", 0.2316, 0, 0.1511], ["Cl", "2n", 0.2632, 0.5, 0.1867], ["Cl", "4o", 0.2691, 0.2892, 0.6514]], "relaxed_in": "r²SCAN+rVV10", "before_relaxation": {"source": "a calculated one from the Alexandria database", "space_group": "P2/m", "cell": {"a": 6.419, "b": 8.433, "c": 6.614, "beta": 92.71}, "sites": [["Na", "2i", 0, 0.2471, 0], ["Pb", "1g", 0.5, 0, 0.5], ["Hf", "1h", 0.5, 0.5, 0.5], ["Cl", "2m", 0.2114, 0, 0.1738], ["Cl", "2n", 0.2449, 0.5, 0.2099], ["Cl", "4o", 0.2971, 0.2909, 0.664]]}}, "notes_on_the_results": {"notes": ["Through its 6 Cl, Na shares edges with 2 Na, and corners with 4 Pb and 4 Hf. Through its 6 Cl, Pb shares edges with 2 Hf, and corners with 8 Na. Through its 6 Cl, Hf shares edges with 2 Pb, and corners with 8 Na.", "No moments survive from a start with parallel spins.", "The band gap is indirect, from the zone-boundary point k = (0.5, 0.5, 0) to the zone-boundary point k = (0, 0.5, 0). The least direct gap lies at the zone-boundary point k = (0.5, 0.5, 0). Here k is in the reciprocal axes of the conventional cell."], "on_the_method": {"known_error": "On compounds with a large volume per atom in our tests, it missed measured formation enthalpies by 0.06 eV per atom and volumes by 1.7% on average. Its competing phases and elements may have used any of our builds. Put on one zero, their energies agreed within 0.13 meV per atom in nine of ten, but about one magnetic run in fifty ended in another state."}}, "run_times": {"relaxation_and_ground_state": ["The learned potential PET-MAD, first guess at the structure, which DFT may not use (12 atoms): 16 s on 4 vCPUs (Intel Xeon).", "r²SCAN+rVV10 single point, 2 runs (12 atoms): 11 s (24 k-points) and 16 s (36 k-points, spin-polarised) on 4 vCPUs (Intel Xeon).", "r²SCAN+rVV10 single point (12 atoms, 108 k-points): 7 s on 16 vCPUs (Intel Xeon).", "r²SCAN+rVV10 relaxation (12 atoms, 36 k-points, 7 steps): 10 s on 16 vCPUs (Intel Xeon).", "r²SCAN+rVV10 single point with band energies, 3 runs (12 atoms, 36 k-points): from 5 s (bands at 26 k-points) to 12 s (bands at 92 k-points) on 16 vCPUs (Intel Xeon), summing to 25 s.", "r²SCAN+rVV10+SOC single point with band energies, 2 runs (12 atoms, 24 k-points): 8 s (with a search for the band edges over many further k-points) and 11 s (bands at 13 k-points) on 16 vCPUs (Intel Xeon).", "Together these used 19 vCPU-minutes."]}}